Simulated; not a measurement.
{"formula": "SrPtO3", "space_group": "Pnma", "property": "electric field gradients and quadrupole couplings", "method": {"name": "r²SCAN", "program": "dft", "known_error": "In our tests on 74 crystals, 83 quadrupole couplings of various elements lay typically 10% from the measured ones, and within 25% four times in five, though small ones can be far off."}, "notes": ["The gradients are for atoms at rest. Vzz is the tensor's principal value of largest size. A coupling is the size of eQVzz/h, for the isotope's tabulated quadrupole moment Q (Stone, IAEA, INDC(NDS)-0833, 2021). A site's number counts its element's sites in the structure's order.", "Spin–orbit coupling is left out, which can move the gradients at and beside Pt. In our tests it moved some heavy elements' by next to nothing, and Bi's in Bi₂Se₃ by over half."], "caution": "The crystal's structure or ground state is in some doubt; see the notes after the results.", "structure": {"cell": {"a": 5.634, "b": 7.925, "c": 5.603}, "sites": [["Sr", "4c", 0.0495, 0.25, 0.4897], ["Pt", "4a", 0, 0, 0], ["O", "4c", 0.4879, 0.25, 0.586], ["O", "8d", 0.2034, 0.543, 0.702]], "relaxed_in": "r²SCAN", "starting_structure": "a calculated one from the Open Quantum Materials Database"}, "values": {"sites": {"Sr": {"Vzz_1e21_V_per_m2": -5.0, "asymmetry": 0.77, "isotope": "87Sr", "quadrupole_coupling_size_MHz": 36.9, "highest_NQR_line_MHz": 5.85}, "Pt": {"Vzz_1e21_V_per_m2": null}, "O1": {"Vzz_1e21_V_per_m2": 17.7, "asymmetry": 0.47, "Vzz_axis": "along b", "isotope": "17O", "quadrupole_coupling_size_MHz": 10.9, "highest_NQR_line_MHz": 3.15}, "O2": {"Vzz_1e21_V_per_m2": 17.6, "asymmetry": 0.43, "Vzz_axis": "at 15° to its shortest bond (to Pt)", "isotope": "17O", "quadrupole_coupling_size_MHz": 10.9, "highest_NQR_line_MHz": 3.16}}}, "ground_state": {"method": "r²SCAN", "program": "dft", "energy_above_hull_meV_per_atom": 59, "magnetic_order": "none"}, "notes_on_the_results": {"notes": ["In 10²¹ V/m², Vzz comes out as −6.32 (asymmetry 0.24) at Pt. That isn't given as a value, since it's what is left of large parts that cancel, on which our codes have disagreed.", "By Löwdin's projections, O1's p orbital along the axis of Vzz holds 1.38 electrons, and the two across it 1.77 each on average; O2's p orbital along the axis of Vzz holds 1.38 electrons, and the two across it 1.77 each on average. These counts move charge from anions to cations, so they compare only between sites with like neighbours, and to about 0.03 electron. In our tests such counts followed large changes of a gradient, but not always those of about 10%.", "The remaining notes are on the crystal's structure and ground state.", "The crystal lies 59 meV per atom above another structure of this formula, one built by analogy with a form of CaPtO₃, in space group Cmcm.", "In our tests on compounds of Rh, Ir, Pd, Pt or Au with oxygen or a halogen, so narrow a gap in r²SCAN was typically 45 to 65% narrower than HSE06's, which may itself be too wide."]}, "run_times": {"this_property": ["r²SCAN single point with electric field gradients (20 atoms, 150 k-points): 31 s on 4 vCPUs (Intel Xeon).", "r²SCAN single point (20 atoms, 150 k-points): 36 s on 4 vCPUs (Intel Xeon).", "Together these used 4.5 vCPU-minutes."]}}